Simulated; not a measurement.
{"formula": "C9H12N4O", "space_group": "P-1", "property": "band gap", "method": {"name": "HSE06, without phonons or spin–orbit coupling, but for the values that name the coupling", "program": "dft", "known_error": "In our tests on crystals of molecules or rare-gas atoms, HSE06's gap was 2 to 4.6 eV narrower than our G₀W₀'s and 3.8 narrower than one measured band gap, though 0.3 above one edge of absorption."}, "notes": ["HSE06's band edges were sought on its k-mesh, at points where the ground state's bands lie at or near their edges, and where its own levels pointed to a narrower gap. So a place that symmetry doesn't fix is usually taken from those bands, and is only rough.", "Coordinates of k are in the reciprocal axes of the conventional cell."], "structure": {"cell": {"a": 7.069, "b": 7.887, "c": 8.611, "alpha": 88.92, "beta": 75.75, "gamma": 72.89}, "sites": [["C", "2i", 0.0115, 0.2268, 0.2114], ["C", "2i", 0.0256, 0.7274, 0.9538], ["C", "2i", 0.0636, 0.0396, 0.6705], ["C", "2i", 0.1087, 0.6741, 0.3718], ["C", "2i", 0.134, 0.8431, 0.3187], ["C", "2i", 0.2506, 0.6281, 0.9399], ["C", "2i", 0.3262, 0.8666, 0.2713], ["C", "2i", 0.3441, 0.775, 0.6867], ["C", "2i", 0.3861, 0.7363, 0.851], ["H", "2i", 0.0204, 0.6507, 0.7159], ["H", "2i", 0.0192, 0.1489, 0.9722], ["H", "2i", 0.0749, 0.3497, -0.0119], ["H", "2i", 0.1636, 0.381, 0.5164], ["H", "2i", 0.1695, 0.1491, 0.2022], ["H", "2i", 0.2773, 0.5991, 0.0586], ["H", "2i", 0.2926, 0.4999, 0.8729], ["H", "2i", 0.3189, 0.1169, 0.668], ["H", "2i", 0.3559, 0.8617, 0.9186], ["H", "2i", 0.3771, 0.6503, 0.6171], ["H", "2i", 0.4379, 0.8514, 0.6176], ["H", "2i", 0.4524, 0.3364, 0.1658], ["O", "2i", 0.2396, 0.5369, 0.3929], ["N", "2i", 0.0951, 0.3078, 0.6014], ["N", "2i", 0.1267, 0.8707, 0.7054], ["N", "2i", 0.2033, 0.1293, 0.6104], ["N", "2i", 0.493, 0.8738, 0.23]], "relaxed_in": "r²SCAN+rVV10", "starting_structure": "a measured one from the Crystallography Open Database"}, "values": {"band_gap_eV": 4.74, "gap_type": "indirect, but nearly direct", "valence_top_at": "near k = (0.49, 0.57, 0.29)", "conduction_bottom_at": "zone-boundary point k = (0, 0.5, −0.5)", "least_direct_gap_eV": 4.76, "least_direct_gap_at": "zone-boundary point k = (0, 0.5, −0.5)", "band_gap_with_spin_orbit_eV": 4.73}, "ground_state": {"method": "r²SCAN+rVV10", "program": "dft", "energy_above_hull_meV_per_atom": 203, "band_gap_eV": 3.84, "magnetic_order": "none"}, "notes_on_the_results": {"notes": ["The gap with spin–orbit coupling is HSE06's, less the 0.01 eV that the coupling takes from the gap in r²SCAN on this structure.", "The remaining notes are on the crystal's structure and ground state.", "Its volume ends 6% smaller than in the measured structure from which it began. The calculation leaves out thermal and zero-point expansion."]}, "run_times": {"this_property": ["HSE06 single point with band energies (52 atoms, 12 k-points, bands at 7 k-points): 23 s on 16 vCPUs (Intel Xeon).", "r²SCAN single point, 2 runs (52 atoms): 5 s (24 k-points) and 10 s (96 k-points) on 16 vCPUs.", "r²SCAN single point with band energies, 2 runs (52 atoms, 24 k-points): 6 s (bands at 54 k-points) and 23 s (bands at 119 k-points) on 16 vCPUs.", "r²SCAN+SOC single point with band energies (52 atoms, 24 k-points, with a search for the band edges over many further k-points): 11 s on 16 vCPUs (AMD EPYC).", "Together these used 21 vCPU-minutes.", "Of these, the runs added for a study of the band edges with spin–orbit coupling (methods run: r²SCAN, r²SCAN+SOC) used 15 vCPU-minutes.", "A calculation may also rest on runs that weren't added for it."]}}